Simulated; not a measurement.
{"formula": "Ca2Au2InAl3", "space_group": "Cm", "property": "plasma frequency and Fermi velocity", "method": {"name": "r²SCAN", "program": "The DFT code and BoltzTraP2 26.3.1", "known_error": "In our tests on 28 metals, its plasma frequencies missed the measured ones by 13% in the median and were mostly too high, most of all in the magnets Fe and FeSn, at 1.7 and 2.6 times the measured."}, "notes": ["BoltzTraP2 interpolated the bands from 357 irreducible k-points. The sums over the Fermi surface are at 300 K, without spin–orbit coupling. The plasma frequency is Drude's, unscreened. All electrons are taken to have one mean free path λ, which isn't calculated. Correlations that make electrons heavier are left out."], "structure": {"cell": {"a": 10.521, "b": 4.41, "c": 7.193, "beta": 90.42}, "sites": [["Ca", "2a", 0, 0, 0], ["Ca", "2a", 0.1455, 0, 0.515], ["Au", "2a", 0.2794, 0, 0.004], ["Au", "2a", 0.8548, 0, 0.5289], ["In", "2a", 0.4459, 0, 0.3125], ["Al", "2a", 0.4298, 0, 0.709], ["Al", "2a", 0.71, 0, 0.8217], ["Al", "2a", 0.7238, 0, 0.2065]], "relaxed_in": "r²SCAN", "starting_structure": "a calculated one from the Open Quantum Materials Database"}, "values": {"plasma_frequency_eV": 4.24, "rms_fermi_velocity_1e5_m_per_s": 7.08, "resistivity_times_mean_free_path_1e-16_ohm_m2": 21.2, "lowest_plasma_frequency_eV": 3.45, "highest_plasma_frequency_eV": 5.17, "resistivity_times_mean_free_path_along_best_axis_1e-16_ohm_m2": 14.9, "resistivity_times_mean_free_path_along_worst_axis_1e-16_ohm_m2": 32.7}, "ground_state": {"method": "r²SCAN", "program": "dft", "energy_above_hull_meV_per_atom": 33, "magnetic_order": "none"}, "notes_on_the_results": {"notes": ["The plasma frequency is 5.17 eV along b, 3.91 at 4° from a and 3.45 at 4° from the normal to the ab plane, with a root mean square of 4.24. On their own k-mesh, these sums have 0.29 states per eV and atom at the Fermi level.", "The resistivity times λ is 14.9 × 10⁻¹⁶ Ω m² along b, 22.9 at 3° from a and 32.7 at 3° from the normal to the ab plane, with a harmonic mean of 21.2."]}, "run_times": {"this_property": ["r²SCAN single point with band energies, 3 runs (8 atoms, 288 k-points): from 11 s (bands at 357 k-points) to 23 s (bands at 320 k-points) on 16 vCPUs (AMD EPYC), summing to 49 s.", "BoltzTraP2, band interpolation and Boltzmann transport, 2 runs (8 atoms, 4 bands): 7 s (148 irreducible k-points) and 8 s (357 irreducible k-points) on 4 vCPUs (AMD EPYC).", "Together these used 14 vCPU-minutes."]}}